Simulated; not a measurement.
{"formula": "Ti4Mo3Ir", "space_group": "Pmmm", "property": "Mössbauer parameters", "of": {"nucleus": "193Ir"}, "method": {"name": "r²SCAN", "program": "dft", "known_error": "These runs use's own PAW data, which differ from the ground state's."}, "notes": ["Spin–orbit coupling is left out, which can move the gradients at and beside Ir. In our tests it moved some heavy elements' by next to nothing, and Bi's in Bi₂Se₃ by over half."], "structure": {"cell": {"a": 3.09, "b": 4.474, "c": 8.907}, "sites": [["Ti", "1a", 0, 0, 0], ["Ti", "1c", 0, 0, 0.5], ["Ti", "2r", 0, 0.5, 0.2536], ["Mo", "1f", 0.5, 0.5, 0], ["Mo", "2s", 0.5, 0, 0.2509], ["Ir", "1h", 0.5, 0.5, 0.5]], "relaxed_in": "r²SCAN", "starting_structure": "a calculated one from the Alexandria database"}, "values": {"sites": {"Ir": {"isomer_shift_mm_per_s": 1.48, "quadrupole_splitting_mm_per_s": 2.86, "Vzz_1e21_V_per_m2": 18.3, "asymmetry": 0.28, "Vzz_axis": "along a"}}}, "ground_state": {"method": "r²SCAN", "program": "dft", "energy_above_hull_meV_per_atom": 72, "magnetic_order": "none"}, "notes_on_the_results": {"notes": ["The parameters are for atoms at rest. Velocities are for the γ ray of 73 keV. The splitting has the sign of eQVzz, for the ground level's tabulated quadrupole moment Q of +751 mb (Stone, IAEA, INDC(NDS)-0833, 2021).", "By Löwdin's projections in the DFT code, Ir's d orbitals hold 7.97 electrons, and dxy + dx²−y² − (dxz + dyz)/2 − dz² is +0.05, with z along the axis of Vzz. These counts move charge from anions to cations, so they compare only between sites with like neighbours, and to about 0.03 electron. A positive imbalance makes Vzz more positive, but uneven p orbitals, which aren't counted, often outweigh it.", "The isomer shift is against Ir metal, from the density at the nucleus by a straight line that is fitted to the measured shifts of 7 sites. So few sites make the known error itself unsure, and five of them are complex ions, which we calculated in salts of our own choice."]}, "run_times": {"this_property": ["r²SCAN single point with electric field gradients (8 atoms, 3,276 k-points): 72 s on 4 vCPUs (Intel Xeon).", "r²SCAN single point with electric field gradients on a coarser k-mesh as a check (8 atoms, 1,400 k-points): 76 s on 4 vCPUs (Intel Xeon).", "r²SCAN single point (8 atoms, 704 k-points): 37 s on 4 vCPUs (Intel Xeon).", "Together these used 12 vCPU-minutes."]}}